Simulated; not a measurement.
{"formula": "LaPdIn2", "space_group": "Cmcm", "property": "relaxed structure and formation energy", "method": {"name": "r²SCAN", "program": "dft", "known_error": "On alloys and other crystals with few anions or none in our tests, it missed measured formation enthalpies by 0.05 eV per atom and volumes by 1.5% on average."}, "notes": ["A learned potential took the relaxation's first steps, and DFT finished it. No distortion of lower symmetry was looked for, except any that an order of spins or orbitals brings, so the crystal may be unstable against one.", "The hull is built from a list of measured and predicted phases of these elements, in the same method. Most of those were relaxed by a learned potential and then loosely by DFT, which in a few left the potential's cell as it was.", "In our tests the cohesive energies of 22 transition metals missed by 0.4 eV per atom on average, and a compound carries its elements' errors in proportion.", "The states at the Fermi level are averaged over about 0.1 eV."], "caution": "Some of these results are doubtful; see the notes after them.", "values": {"formation_energy_eV_per_atom": -0.773, "energy_above_hull_meV_per_atom": 4, "cohesive_energy_eV_per_atom": 3.98, "band_gap_eV": 0.0, "states_at_fermi_level_per_eV_per_atom": 0.77, "unenhanced_sommerfeld_coefficient_mJ_per_K2_per_mol_of_atoms": 1.82, "density_g_per_cm3": 8.26, "volume_Å3_per_atom": 23.86, "magnetic_order": "none", "dimensions_of_bonding": 3, "is_polar": false, "nearest_neighbours_Å": {"Pd–In": 2.81, "La–Pd": 3.07}, "neighbours": {"La": "3 Pd (1 at 3.07 and 2 at 3.33 Å) and 10 In (4 at 3.33, 2 at 3.43 and 4 at 3.63 Å)", "Pd": "6 In (2 at 2.81 and 4 at 2.86 Å) and 3 La (1 at 3.07 and 2 at 3.33 Å)", "In": "3 Pd (1 at 2.81 and 2 at 2.86 Å), 4 In (1 at 2.98, 1 at 3.15 and 2 at 3.42 Å) and 5 La (2 at 3.33, 1 at 3.43 and 2 at 3.63 Å)"}, "lowest_mixture_of_other_formulas": [{"formula": "La5Pd6In11", "space_group": "Cmmm", "share_of_atoms": 0.786, "formation_energy_eV_per_atom": -0.775, "structure_is_by_analogy": true}, {"formula": "La3PdIn5", "space_group": "P-62m", "share_of_atoms": 0.161, "formation_energy_eV_per_atom": -0.748, "structure_is_by_analogy": true}, {"formula": "LaPdIn", "space_group": "P-62m", "share_of_atoms": 0.054, "formation_energy_eV_per_atom": -0.886, "structure_is_from": "OQMD"}], "energy_above_that_mixture_meV_per_atom": 4}, "measured": ["Measured at an unlisted temperature: a = 4.638 Å, b = 10.743 Å and c = 7.464 Å (Zaremba et al., Chemistry of Materials 16, 466, 2004; COD 4002630). The relaxed volume is 2.7% larger. In the measured cell, the relaxed fractional coordinates put every atom within 0.02 Å of its measured place.", "Measured: volume 23.24 Å³/atom (diffraction)."], "structure": {"cell": {"a": 4.669, "b": 10.879, "c": 7.518}, "sites": [["La", "4c", 0, 0.0753, 0.25], ["Pd", "4c", 0, 0.7934, 0.25], ["In", "8f", 0, 0.3596, 0.0515]], "relaxed_in": "r²SCAN", "before_relaxation": {"source": "a measured one from the Crystallography Open Database", "space_group": "Cmcm", "cell": {"a": 4.638, "b": 10.743, "c": 7.464}, "sites": [["La", "4c", 0, 0.0755, 0.25], ["Pd", "4c", 0, 0.7924, 0.25], ["In", "8f", 0, 0.3605, 0.0513]]}}, "notes_on_the_results": {"notes": ["The formation energy is relative to double hcp La, fcc Pd (ferromagnetic in r²SCAN, unlike the real metal; the moments lower it by about 10 meV per atom) and tetragonal In.", "Learned potentials relaxed some other structures of this formula and put them higher, and DFT didn't calculate them, so one may still be lower. The nearest is in space group I4mm, and is estimated to lie about 15 meV per atom higher.", "The relaxed crystal is itself among the listed phases, one from the Materials Project, and the Materials Project or the COD lists a sample in its space group.", "No lower state came from starting with parallel or opposed spins."]}, "run_times": {"relaxation_and_ground_state": ["r²SCAN single point, 10 runs (8 atoms): from 7 s (192 k-points, light settings) to 70 s (192 k-points, spin-polarised, light settings) on 4 vCPUs (AMD EPYC), summing to 7.2 min.", "r²SCAN single point, 6 runs (16 atoms, 96 k-points, spin-polarised, light settings): 27 to 78 s each on 16 vCPUs, summing to 5.0 min.", "r²SCAN relaxation (8 atoms, 240 k-points, spin-polarised, 8 steps): 62 s on 16 vCPUs (AMD EPYC).", "r²SCAN single point with band energies (8 atoms, 240 k-points, bands at 217 k-points): 12 s on 16 vCPUs (AMD EPYC).", "Together these used 2.1 vCPU-hours."]}}